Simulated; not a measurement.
{"formula": "CaRh3Zn2", "space_group": "P6/mmm", "property": "plasma frequency and Fermi velocity", "method": {"name": "r²SCAN", "program": "The DFT code and BoltzTraP2 26.3.1", "known_error": "In our tests on 28 metals, its plasma frequencies missed the measured ones by 13% in the median and were mostly too high, most of all in the magnets Fe and FeSn, at 1.7 and 2.6 times the measured."}, "notes": ["BoltzTraP2 interpolated the bands from 15136 irreducible k-points. The sums over the Fermi surface are at 300 K, without spin–orbit coupling. The plasma frequency is Drude's, unscreened. All electrons are taken to have one mean free path λ, which isn't calculated. Correlations that make electrons heavier are left out."], "values": {"plasma_frequency_eV": 3.78, "rms_fermi_velocity_1e5_m_per_s": 3.33, "resistivity_times_mean_free_path_1e-16_ohm_m2": 13.8, "lowest_plasma_frequency_eV": 3.66, "highest_plasma_frequency_eV": 4.01, "resistivity_times_mean_free_path_along_best_axis_1e-16_ohm_m2": 13.3, "resistivity_times_mean_free_path_along_worst_axis_1e-16_ohm_m2": 14.1}, "structure": {"cell": {"a": 5.404, "c": 3.984}, "sites": [["Ca", "1a", 0, 0, 0], ["Rh", "3g", 0.5, 0, 0.5], ["Zn", "2c", "1/3", "2/3", 0]], "relaxed_in": "r²SCAN", "starting_structure": "a calculated one from the Open Quantum Materials Database"}, "ground_state": {"method": "r²SCAN", "program": "dft", "energy_above_hull_meV_per_atom": 84, "magnetic_order": "none"}, "notes_on_the_results": {"notes": ["The plasma frequency is 3.66 eV in the ab plane and 4.01 along c, with a root mean square of 3.78. On their own k-mesh, these sums have 0.83 states per eV and atom at the Fermi level.", "The resistivity times λ is 14.1 × 10⁻¹⁶ Ω m² in the ab plane and 13.3 along c, with a harmonic mean of 13.8."]}, "run_times": {"this_property": ["r²SCAN single point with band energies, 8 runs (6 atoms, 640 k-points): from 10 s (bands at 171 k-points) to 32 s (bands at 320 k-points) on 4 vCPUs, summing to 3.1 min.", "r²SCAN single point with band energies, 16 runs (6 atoms, 640 k-points): from 7 s (bands at 396 k-points) to 38 s (bands at 1,892 k-points) on 16 vCPUs, summing to 5.4 min.", "BoltzTraP2, band interpolation and Boltzmann transport, 5 runs (6 atoms, 10 bands): from 7 s (84 irreducible k-points) to 68 s (2,736 irreducible k-points) on 4 vCPUs (AMD EPYC), summing to 1.8 min.", "BoltzTraP2, band interpolation and Boltzmann transport, 2 runs (6 atoms, 10 bands): 7.8 min (7,378 irreducible k-points) and 27 min (15,136 irreducible k-points) on 32 vCPUs.", "Together these used 20 vCPU-hours."]}}